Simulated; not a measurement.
{"title": "Electromigration: the electrons' wind on Si as it jumps into a vacancy of TiSi2", "method": "Plane-wave PAW DFT, at 570 eV with a Fermi–Dirac smearing of 0.1 eV and no spin–orbit coupling, in a cell of 96 sites at the cold lattice. r²SCAN relaxed this named jump's ends, from shaken starts, and its path, by a nudged elastic band of five images that also tried three routes to the side, and searched its start and top for lower electronic states. Other routes through the crystal weren't searched here. On a spline through that band, and with no further relaxation, 9 images (half of them by symmetry) gave self-consistent Hamiltonians on 4×4×4 k-points, which the program projected on s, p and d orbitals on 2×2×2. The highest energy is that of a parabola through the top three. The wind is from our own script, and not from that program. It sets each Hamiltonian into the infinite crystal, solves for the scattered waves at the Fermi level (broadened by 0.06 eV) to all orders, fills them as a current would with one relaxation time for all, and sums their work on the atom and its yielding neighbours. Between images it interpolates the Hamiltonians by a cubic, and takes more points of that wherever the force peaks. PBEsol, RPBE and LAK take the same path, scaled to each one's own volume of the crystal, and start from the same spin state. This is a jump in the bulk, whereas atoms in a thin line mostly move along its boundaries and faces. LAK's energies aren't given.", "our tests": "From cells of 64 sites to ones of 108 or 125, r²SCAN's K changed by 1 to 11% for the own atoms of Al, Cu and Mo, by 9 µΩ·cm (over half of a value near zero) for Rh's, and by 40% for Ni in NiAl. From about 100 sites to twice as many, it changed by 7% for that jump and by 4% for one of Al in CuAl2. Twice as many images changed it by 2% or less for Mn in Cu and Nb in Al3Nb, by 3 and 12 µΩ·cm (17% and nearly all, of values near zero) for Ir in IrAl and Rh in RhSi, and by 6 to 48% for Co in Cu, Rh, Ir, W and Co2Si, whose electronic state seems to switch on the way. A band of 11 images changed it by at most 5% in five crooked jumps, and twice the broadening raised Mo's by 11%. On unrelaxed jumps in PBEsol, a rough second route through the program's own linear response gave the force at the top within about 15% in Cu and Al and 35% in Mo. The single relaxation time is untested, and matters most where electrons and holes nearly cancel.", "lab check": "This method missed its lab check. Against 14 firmly measured effective charges times resistivities, nearly all in noble or simple metals, the main method had the wrong sign in 1 (sodium, whose cold cell distorted), and erred by a factor of 1.7 on average, with a wrong sign counted as tenfold. Against 14 less certain ones it had the wrong sign in 4, and the factor was 3.3. In transition metals its sign was wrong in 3 of 4. Most measurements include the direct force, and laboratories differ severalfold. We found none for Ru, Mo, Rh, Ir, W or a compound.", "host": {"formula": "TiSi2", "structure": "C54", "space group": "Fddd (70)", "a, b and c in r²SCAN, Å": [4.779, 8.229, 8.523]}, "jump": {"sites": "from the Si site to another", "length, Å": 2.79, "in units of a, b and c": [0.5, -0.18, 0.0], "its path, in r²SCAN": "With its copies this jump leads only along chains. By itself it then carries matter only that way, so K along the jump needn't be that of the drift."}, "result": {"about": "K is the current's work over the whole jump, divided by the jump's length, the charge e and the current density. It's negative where the atom is pushed along the electrons' flow, towards the anode, and K over the metal's resistivity is the wind's part of this jump's effective charge Z*. The field's direct force isn't in it. An element's measured Z* combines all the jumps that carry it through the crystal, and a solute's also has the flow of vacancies around it.", "the wind's coefficient K, in µΩ·cm, for a current along the jump": {"r²SCAN": -274, "PBEsol": -273, "RPBE": -272, "LAK": -274}, "K with the Fermi level 0.05 eV lower and higher, in r²SCAN": [-267, -284], "direction": "As calculated, with the current along the jump, the wind pushes it along the electrons' flow in each method, and their range is 1% of their mean. K's real sign may be the opposite, since this method often had the wrong sign against the few, uncertain measurements in transition metals.", "K for other currents, over the jump's length in their direction, in r²SCAN": {"along a": -274, "along b": -274}, "the size of its mean force at 10 MA/cm², in r²SCAN, eV/µm": 0.27, "the highest energy over the start, with no current, eV": {"r²SCAN": 0.4, "PBEsol": 0.52, "RPBE": 0.43}, "rates": {"about": "The common logarithm of (kT/h) exp(−E/kT), per second, for this jump once the vacancy is there, with the highest energy as E. The prefactor is assumed, so it may be a power of ten or two off. In our tests, larger cells changed such barriers by up to 7%, or by up to about 2.5 powers of ten at 105 °C.", "105 °C": {"r²SCAN": 7.6, "PBEsol": 6.0, "RPBE": 7.2}, "400 °C": {"r²SCAN": 10.2, "PBEsol": 9.3, "RPBE": 9.9}}}, "along the path, in r²SCAN": {"the atom's progress along the jump at each image, Å": [0.07, 0.38, 0.7, 1.04, 1.39, 1.75, 2.09, 2.41, 2.72], "energy at each image, eV": [0.0, 0.14, 0.33, 0.4, 0.4, 0.4, 0.33, 0.14, 0.0], "K in each stretch between images, µΩ·cm": [-242, -201, -311, -395, -390, -311, -203, -237], "its nearest atoms in r²SCAN, Å": {"at the start": ["1 Si at 2.47", "1 Ti at 2.53", "1 Si at 2.56", "1 Ti at 2.56", "1 Si at 2.71", "1 Ti at 2.72", "1 Ti at 2.74", "1 Ti at 2.80", "1 Si at 2.82"], "at the top": ["1 Si at 2.30", "1 Si at 2.39", "1 Ti at 2.50", "1 Ti at 2.52", "1 Ti at 2.54", "1 Ti at 2.74"]}, "the whole defect's resistivity, µΩ·cm per at.%": {"by our script, with Ziman's formula, along the jump": {"at the start": 27.5, "at the middle image": 33.0}, "at the start, as a mean over directions": {"by that formula": 28.9, "by the program's own solver, in r²SCAN": 28.4}}}, "series": ["The electrons' wind on the host atoms in conductors for wiring"], "structures, in r²SCAN": {"crystal": {"primitive vectors, Å": [[2.3894, 4.1146, 0.0], [-2.3894, 4.1146, 0.0], [2.3894, 0.0, 4.2614]], "atoms, Å": ["Ti 1.1947 6.172 2.1307", "Ti 0 4.1146 0", "Si 1.1947 0.7206 2.1307", "Si 1.1947 3.394 2.1307", "Si 0 1.3367 0", "Si 0 6.8926 0"], "supercell, in primitive vectors": [[0, 2, 2], [-2, 0, 2], [1, -3, 0]]}, "the jump's two sites, Å": [[1.1947, 0.7206, 2.1307], [3.5841, -0.7206, 2.1307]], "the atom and its nearest at the start, from its first site": ["Si 0.063 -0.039 0.014", "Si 1.218 0.577 2.114", "Ti 1.212 -0.743 -2.129", "Si -1.178 0.611 -2.122", "Ti -1.203 -0.715 2.134", "Si 0.005 2.667 -0.002", "Ti 2.39 1.361 0", "Ti -0.015 -2.774 0.004", "Ti -2.377 1.329 0.001", "Si -2.389 -1.438 0", "Si 1.197 -2.044 2.146", "Si -1.199 -2.057 -2.131", "Si 1.194 2.059 -2.133", "Si -1.189 2.06 2.129", "Si 3.561 0.577 -2.114", "Ti 3.567 -0.743 2.129", "Si 1.225 -3.46 -2.105", "Ti 1.2 3.395 2.128", "Ti -1.198 3.392 -2.133", "Si -1.193 -3.492 2.132"], "the atom and its nearest at the top, from its first site": ["Si 1.447 -0.832 0.402", "Si 1.149 -2.212 2.222", "Si 1.22 0.741 2.181", "Ti 2.437 1.427 0.002", "Ti 1.18 -0.711 -2.104", "Ti -0.044 -2.847 0.004", "Ti 3.566 -0.738 2.135", "Ti -1.157 -0.708 2.115", "Si 4.729 -0.04 -0.001", "Si 2.384 -4.091 -0.001", "Si 3.565 -2.038 -2.138", "Si 3.568 0.596 -2.116", "Si 1.209 -3.471 -2.11", "Si 0 2.645 -0.003", "Si 3.568 -3.47 2.109", "Si 1.17 2.025 -2.108", "Si -1.181 -2.031 -2.117", "Si -2.334 -1.396 -0.012", "Ti 4.801 -2.787 -0.005", "Si -1.2 0.605 -2.15", "Si 3.608 2.061 2.143"]}, "run_times": ["r²SCAN relaxation of the perfect crystal (6 atoms): 26 s on 8 vCPUs (AMD EPYC).", "r²SCAN relaxations and nudged elastic band in the DFT code (95 atoms): 1,723 s on 16 vCPUs (AMD EPYC).", "r²SCAN single points along a jump, with their models in local orbitals, in the DFT code (95 atoms): 2,405 s on 16 vCPUs (Intel Xeon 6975P-C).", "PBEsol stresses of the perfect crystal, for its volume, in the DFT code (6 atoms): 46 s on 8 vCPUs (AMD EPYC).", "PBEsol single points along a jump, with their models in local orbitals, in the DFT code (95 atoms): 1,604 s on 16 vCPUs (Intel Xeon).", "RPBE stresses of the perfect crystal, for its volume, in the DFT code (6 atoms): 32 s on 8 vCPUs (AMD EPYC).", "RPBE single points along a jump, with their models in local orbitals, in the DFT code (95 atoms): 1,752 s on 16 vCPUs (Intel Xeon 6975P-C).", "LAK stresses of the perfect crystal, for its volume, in the DFT code (6 atoms): 49 s on 8 vCPUs (AMD EPYC).", "LAK single points along a jump, with their models in local orbitals, in the DFT code (95 atoms): 1,943 s on 16 vCPUs (Intel Xeon).", "r²SCAN residual resistivity in the DFT code (95 atoms): 156 s on 16 vCPUs (AMD EPYC)."]}